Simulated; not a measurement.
{"material": "amorphous Ga₀.₉Si₀.₁O₁.₁₃N₀.₂₈ on GaN", "family": "amorphous insulators on GaN and silicon carbide", "design": {"channel": "GaN", "host": "Ga", "guest": "Si", "share": 0.1, "nitrogen": 0.2}, "what": "one cell of amorphous Ga₀.₉Si₀.₁O₁.₁₃N₀.₂₈", "formula": "Ga47N15O58Si5", "method": "Quenched from the melt with the learned potential PET-MAD, which also gave the vibrations, and relaxed with its cell in r²SCAN (our DFT code). The gap with vibrations is from one snapshot, so its difference from the gap at rest is noisy. A gap is at Γ. It passes over one filled level for every 20 anions, and up to as many empty ones that are spread over fewer than ten atoms. The optical permittivity is from r²SCAN in VASP.", "check_against_measurements": {"summary": "Barriers for holes were compared with 18 photoemission values from three groups, mostly of simple oxides on GaN. A change of insulator within one group's values was 0.63 eV off, against 1.03 eV for predicting no change, but among the metal oxides alone it was hardly better than predicting no change. Barriers for electrons failed the same check (1.6 eV off, no better than no change), and oxynitrides, the interface's own dipole and the other properties are unchecked.", "properties": {"barrier for holes": {"bar": "missed, with an error in a change of 0.63 eV, where 0.5 was allowed and predicting no change gives 1.03", "least_change_taken_as_resolved": "0.65 eV"}}, "failed": {"barrier for electrons": "an error in a change of 1.63 eV, against a bar of 0.50 and 1.60 for predicting no change"}}, "caveats": ["By our own rule, a cell is partly crystallised if its cations' strongest Bragg peak is over half a perfect crystal's. Glassy ones have 0.15 to 0.4 of it, and some lie between.", "The hybrid's gaps of these glasses can miss those of real films by about 2 eV either way. Silica's is 9.9 eV against a measured 8.9 (Afanas'ev and Stesmans, 2000), and MgO's barriers on GaN are 2.3 eV for holes and 0.1 for electrons, against a measured 1.2 and 2.8 (Supardan and colleagues, 2019)."], "caution": "Some of these results are doubtful; see the notes after them.", "quench_ps": 13.8, "partly_crystallised": false, "density_g_cm3": 4.605, "optical_permittivity_zz": 3.549, "gap_ev": {"r2scan": 2.177, "hse06": 3.144, "dielectric_dependent_pbe0": 4.157, "dielectric_dependent_pbe0_with_vibrations": 3.983}, "cations": {"Ga": {"anions_around": 4.234, "median_bond_angstrom": 1.894}, "Si": {"anions_around": 4.0, "median_bond_angstrom": 1.628}}, "largest_force_left_ev_angstrom": 0.031, "structure_from_learned_potential": {"lattice_angstrom": [[11.807, 0.0, 0.0], [0.0, 11.807, 0.0], [0.0, 0.0, 11.807]], "sites_fractional": [["Ga", 0.0898, 0.5719, 0.1089], ["O", 0.4965, 0.1178, 0.2273], ["O", 0.1568, 0.5928, 0.961], ["O", 0.424, 0.1848, 0.6446], ["Ga", 0.3914, 0.1171, 0.5073], ["N", 0.8182, 0.7077, 0.6533], ["O", 0.7138, 0.9736, 0.6777], ["Ga", 0.5729, 0.2195, 0.6038], ["Si", 0.7229, 0.0807, 0.7625], ["Ga", 0.2437, 0.717, 0.6924], ["Ga", 0.3582, 0.637, 0.4733], ["O", 0.7847, 0.766, 0.0419], ["O", 0.6012, 0.3656, 0.5579], ["Ga", 0.5808, 0.4466, 0.4165], ["N", 0.2058, 0.3511, 0.6002], ["Ga", 0.3051, 0.7845, 0.2228], ["O", 0.2384, 0.2235, 0.8019], ["N", 0.6322, 0.3264, 0.3064], ["O", 0.0489, 0.4243, 0.0763], ["O", 0.6662, 0.1943, 0.7166], ["N", 0.1874, 0.829, 0.3208], ["Ga", 0.778, 0.272, 0.35], ["O", 0.4249, 0.8827, 0.2213], ["Ga", 0.5675, 0.8674, 0.1586], ["O", 0.3218, 0.5814, 0.6583], ["Ga", 0.9204, 0.8408, 0.0303], ["O", 0.9871, 0.5137, 0.5084], ["O", 0.4624, 0.9993, 0.8385], ["Ga", 0.9553, 0.4937, 0.3566], ["O", 0.9581, 0.6612, 0.0864], ["Ga", 0.7406, 0.597, 0.7623], ["Ga", 0.5203, 0.2166, 0.3369], ["O", 0.4675, 0.5301, 0.4984], ["Ga", 0.19, 0.1219, 0.9095], ["Ga", 0.1627, 0.8515, 0.9768], ["O", 0.5528, 0.1353, 0.4716], ["Ga", 0.4607, 0.4391, 0.9117], ["Ga", 0.5707, 0.6951, 0.9531], ["O", 0.3678, 0.9862, 0.4236], ["O", 0.8415, 0.5968, 0.3001], ["Ga", 0.8137, 0.6119, 0.0127], ["Ga", 0.387, 0.025, 0.2668], ["Ga", 0.9931, 0.8962, 0.4424], ["O", 0.8315, 0.3015, 0.49], ["O", 0.0648, 0.8846, 0.1024], ["Ga", 0.6965, 0.626, 0.338], ["O", 0.0444, 0.0154, 0.3561], ["Ga", 0.8263, 0.8736, 0.654], ["O", 0.0179, 0.742, 0.4722], ["Ga", 0.0476, 0.6509, 0.8518], ["O", 0.7755, 0.4718, 0.0934], ["O", 0.2264, 0.1273, 0.53], ["N", 0.0553, 0.3668, 0.8215], ["O", 0.6749, 0.0378, 0.8827], ["Si", 0.9697, 0.0563, 0.7705], ["O", 0.2984, 0.4088, 0.9759], ["Ga", 0.1737, 0.5104, 0.6033], ["O", 0.3798, 0.6826, 0.32], ["Ga", 0.9365, 0.7023, 0.238], ["O", 0.3102, 0.7718, 0.5515], ["O", 0.853, 0.1225, 0.7885], ["O", 0.685, 0.9248, 0.2501], ["Ga", 0.1938, 0.2075, 0.1809], ["O", 0.3691, 0.2451, 0.4081], ["Ga", 0.3429, 0.3001, 0.7105], ["N", 0.5021, 0.3989, 0.0621], ["Ga", 0.3332, 0.9261, 0.8197], ["Ga", 0.4762, 0.5174, 0.6603], ["O", 0.8762, 0.2523, 0.0307], ["O", 0.2458, 0.0573, 0.2101], ["Si", 0.1622, 0.0425, 0.6188], ["O", 0.85, 0.9176, 0.4996], ["N", 0.7981, 0.4561, 0.7178], ["O", 0.257, 0.9901, 0.7004], ["O", 0.9055, 0.3653, 0.2774], ["N", 0.8328, 0.1353, 0.2952], ["O", 0.2137, 0.5758, 0.4607], ["N", 0.6584, 0.753, 0.4238], ["O", 0.5988, 0.6185, 0.6788], ["O", 0.121, 0.2478, 0.3317], ["O", 0.0259, 0.797, 0.9119], ["Si", 0.5703, 0.9532, 0.91], ["Ga", 0.1168, 0.963, 0.2271], ["N", 0.5863, 0.5372, 0.2706], ["Ga", 0.9006, 0.374, 0.1178], ["Ga", 0.2544, 0.8857, 0.4586], ["Ga", 0.7874, 0.0277, 0.1947], ["O", 0.6866, 0.5989, 0.9106], ["O", 0.2651, 0.761, 0.0725], ["O", 0.9132, 0.572, 0.8851], ["Ga", 0.9547, 0.1233, 0.0325], ["Ga", 0.7598, 0.3997, 0.5792], ["O", 0.9503, 0.927, 0.7325], ["O", 0.8637, 0.9947, 0.0634], ["O", 0.1241, 0.931, 0.5428], ["O", 0.305, 0.3168, 0.1873], ["O", 0.0324, 0.074, 0.8991], ["O", 0.3396, 0.5392, 0.1474], ["O", 0.7131, 0.5297, 0.4787], ["O", 0.1662, 0.2259, 0.0212], ["O", 0.586, 0.8212, 0.8727], ["Ga", 0.4652, 0.6104, 0.208], ["Ga", 0.9885, 0.157, 0.3095], ["O", 0.8995, 0.8418, 0.2936], ["N", 0.2689, 0.7784, 0.8383], ["Ga", 0.1082, 0.2699, 0.7083], ["N", 0.0943, 0.6335, 0.6932], ["Ga", 0.2188, 0.2708, 0.4549], ["O", 0.5419, 0.7169, 0.1103], ["Ga", 0.7595, 0.8627, 0.3802], ["Ga", 0.143, 0.3695, 0.9544], ["Ga", 0.1318, 0.6811, 0.3781], ["Ga", 0.6272, 0.4203, 0.1614], ["N", 0.0621, 0.5944, 0.2677], ["N", 0.4523, 0.4002, 0.7622], ["O", 0.0467, 0.1205, 0.163], ["O", 0.443, 0.6035, 0.9215], ["O", 0.5595, 0.9638, 0.0449], ["Ga", 0.6858, 0.6739, 0.5574], ["N", 0.0575, 0.1211, 0.6768], ["Ga", 0.9169, 0.4277, 0.8068], ["O", 0.2447, 0.9838, 0.9449], ["Ga", 0.9623, 0.6487, 0.5909], ["Ga", 0.3031, 0.6633, 0.9502], ["Si", 0.3609, 0.4076, 0.1037]]}, "structure_after_r2scan": {"lattice_angstrom": [[11.66, -0.316, 0.056], [-0.316, 12.151, -0.094], [0.056, -0.094, 11.603]], "sites_fractional": [["Ga", 0.1014, 0.5636, 0.1115], ["O", 0.4949, 0.1248, 0.2081], ["O", 0.1619, 0.5919, 0.957], ["O", 0.444, 0.1902, 0.6393], ["Ga", 0.4034, 0.1261, 0.5024], ["N", 0.8212, 0.7047, 0.6594], ["O", 0.7087, 0.9584, 0.6853], ["Ga", 0.607, 0.239, 0.5762], ["Si", 0.7219, 0.0769, 0.7517], ["Ga", 0.243, 0.7155, 0.6919], ["Ga", 0.3573, 0.6425, 0.4788], ["O", 0.809, 0.7515, 0.0848], ["O", 0.5616, 0.3803, 0.552], ["Ga", 0.5751, 0.4499, 0.4086], ["N", 0.207, 0.3487, 0.5971], ["Ga", 0.3036, 0.7892, 0.2237], ["O", 0.2438, 0.2223, 0.8048], ["N", 0.6274, 0.3366, 0.2919], ["O", 0.0499, 0.4183, 0.0811], ["O", 0.6645, 0.1788, 0.6987], ["N", 0.1877, 0.8328, 0.3258], ["Ga", 0.7645, 0.2698, 0.3366], ["O", 0.4223, 0.8929, 0.2061], ["Ga", 0.5713, 0.8624, 0.1754], ["O", 0.3254, 0.5877, 0.6579], ["Ga", 0.9179, 0.8528, 0.0285], ["O", 0.9411, 0.5105, 0.5018], ["O", 0.4633, 0.9835, 0.8949], ["Ga", 0.9436, 0.5085, 0.3401], ["O", 0.9702, 0.635, 0.0744], ["Ga", 0.748, 0.5899, 0.765], ["Ga", 0.5104, 0.2287, 0.3172], ["O", 0.4712, 0.5486, 0.4897], ["Ga", 0.1868, 0.1211, 0.9108], ["Ga", 0.1596, 0.8487, 0.9777], ["O", 0.5604, 0.1532, 0.4487], ["Ga", 0.4479, 0.4536, 0.9121], ["Ga", 0.5769, 0.6999, 0.9588], ["O", 0.3771, 0.9924, 0.4204], ["O", 0.833, 0.5996, 0.2787], ["Ga", 0.8217, 0.6008, 0.0171], ["Ga", 0.388, 0.0296, 0.2602], ["Ga", 0.0007, 0.8861, 0.448], ["O", 0.7708, 0.2924, 0.4949], ["O", 0.0613, 0.8785, 0.1079], ["Ga", 0.6929, 0.6305, 0.333], ["O", 0.0372, 0.0122, 0.3631], ["Ga", 0.8248, 0.8664, 0.6623], ["O", 0.0252, 0.7382, 0.4854], ["Ga", 0.0465, 0.6456, 0.859], ["O", 0.7728, 0.461, 0.083], ["O", 0.2366, 0.128, 0.5306], ["N", 0.0504, 0.3566, 0.8193], ["O", 0.6784, 0.0536, 0.8832], ["Si", 0.9701, 0.0538, 0.7687], ["O", 0.2881, 0.4102, 0.9773], ["Ga", 0.1893, 0.5049, 0.6125], ["O", 0.3775, 0.6933, 0.3203], ["Ga", 0.9321, 0.7063, 0.2141], ["O", 0.3123, 0.7757, 0.5532], ["O", 0.8561, 0.1206, 0.7687], ["O", 0.6889, 0.9195, 0.2675], ["Ga", 0.1879, 0.202, 0.1855], ["O", 0.3666, 0.2432, 0.398], ["Ga", 0.3599, 0.2893, 0.7128], ["N", 0.4917, 0.4123, 0.0603], ["Ga", 0.3346, 0.9321, 0.8273], ["Ga", 0.4912, 0.4995, 0.6441], ["O", 0.8759, 0.2463, 0.03], ["O", 0.2433, 0.0583, 0.2125], ["Si", 0.176, 0.0423, 0.6221], ["O", 0.8579, 0.912, 0.5094], ["N", 0.7967, 0.4521, 0.7104], ["O", 0.2777, 0.9985, 0.7009], ["O", 0.8925, 0.3719, 0.2792], ["N", 0.8177, 0.1391, 0.2761], ["O", 0.2077, 0.5778, 0.4646], ["N", 0.6622, 0.7492, 0.4285], ["O", 0.6047, 0.6095, 0.6843], ["O", 0.1108, 0.237, 0.3345], ["O", 0.02, 0.7913, 0.9124], ["Si", 0.591, 0.9599, 0.9335], ["Ga", 0.1141, 0.9603, 0.2341], ["N", 0.579, 0.5408, 0.2649], ["Ga", 0.8954, 0.3687, 0.1163], ["Ga", 0.2651, 0.8883, 0.4621], ["Ga", 0.7499, 0.0323, 0.1736], ["O", 0.6935, 0.6104, 0.9173], ["O", 0.2605, 0.7626, 0.0729], ["O", 0.9089, 0.562, 0.8774], ["Ga", 0.9504, 0.1222, 0.0352], ["Ga", 0.8, 0.4308, 0.5533], ["O", 0.9482, 0.9246, 0.7434], ["O", 0.8579, 0.9914, 0.0581], ["O", 0.1344, 0.9304, 0.5476], ["O", 0.2991, 0.3161, 0.1894], ["O", 0.0265, 0.0753, 0.9004], ["O", 0.3239, 0.5354, 0.1564], ["O", 0.7113, 0.532, 0.4714], ["O", 0.1583, 0.2225, 0.0239], ["O", 0.6154, 0.8326, 0.9013], ["Ga", 0.4554, 0.6102, 0.2122], ["Ga", 0.9746, 0.1386, 0.3078], ["O", 0.9117, 0.829, 0.3059], ["N", 0.2678, 0.7851, 0.8374], ["Ga", 0.1153, 0.2645, 0.7085], ["N", 0.0944, 0.623, 0.6967], ["Ga", 0.2174, 0.2643, 0.4537], ["O", 0.539, 0.7211, 0.1172], ["Ga", 0.7698, 0.8575, 0.3851], ["Ga", 0.1345, 0.3598, 0.956], ["Ga", 0.1326, 0.6839, 0.3822], ["Ga", 0.6223, 0.4278, 0.1542], ["N", 0.0601, 0.603, 0.2665], ["N", 0.4447, 0.4098, 0.7641], ["O", 0.0423, 0.1072, 0.1638], ["O", 0.4425, 0.615, 0.924], ["O", 0.618, 0.9741, 0.0745], ["Ga", 0.6869, 0.6704, 0.5603], ["N", 0.0686, 0.1137, 0.6788], ["Ga", 0.9172, 0.4215, 0.7983], ["O", 0.2333, 0.9856, 0.9437], ["Ga", 0.9635, 0.6461, 0.5985], ["Ga", 0.3032, 0.674, 0.9451], ["Si", 0.3506, 0.4102, 0.1061]]}, "notes_on_the_results": {"known_limit": "Against 12 measured cases on GaN and SiC, ten of this method's conduction edges were within about 0.8 eV, as often high as low. MgO's was about 3 eV too low, and that of an oxide of Al and Ti 1.5 eV too high. So a change in the barrier for electrons between insulators was no better than predicting none. "}, "run_times": ["r²SCAN and HSE06 on the channel's crystal in our DFT code (4 atoms): 11 s on 16 vCPUs (Intel Xeon).", "melt, quench and vibrations of the glass with PET-MAD, 6 runs (125 atoms): 1,609 to 3,774 s each on 4 vCPUs (AMD EPYC, Intel Xeon).", "r²SCAN relaxation of the glass in our DFT code, 6 runs (125 atoms): 182 to 498 s each on 16 vCPUs (AMD EPYC, Intel Xeon).", "levels of the glass in our DFT code, once with HSE06 and twice with dielectric-dependent PBE0, 6 runs (125 atoms): 555 to 906 s each on 16 vCPUs (AMD EPYC, Intel Xeon).", "melt and quench of the insulator on the channel with PET-MAD, 10 runs (316 atoms): 1,056 to 1,974 s each on 16 vCPUs (AMD EPYC, Intel Xeon).", "r²SCAN relaxation of the stack in our DFT code, 10 runs (406 atoms): 410 to 877 s each on 16 vCPUs (AMD EPYC, Intel Xeon)."]}